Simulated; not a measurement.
{"formula": "K2ZnTe2", "space_group": "Ibam", "property": "Seebeck coefficient against doping and temperature", "of": {"carriers": "electrons"}, "method": {"name": "Boltzmann equation at a constant relaxation time, on r²SCAN's bands with spin–orbit coupling and without rVV10", "program": "The DFT code and BoltzTraP2 26.3.1", "known_error": "In our only tests with gaps over 1 eV in r²SCAN, on three oxides and TiCoSb, whose gaps reach 2.2 eV, it fell short of all 14 measured coefficients, typically by a third."}, "notes": ["BoltzTraP2 interpolated the bands from 105 k-points that symmetry leaves distinct, and misses further points near the edges by about 1 meV.", "Each mass is that of one parabolic band with as many electrons and the same conductivity or Seebeck coefficient.", "The values without an axis are for grains of all orientations side by side.", "While one sign of carrier conducts, the coefficient depends on how the relaxation time changes with energy, and not on its length. The second set of values has scattering in proportion to the density of states, which in doped crystals missed measurements by more, nearly always falling short, and sometimes had the wrong sign.", "Doping only moves the Fermi level in the static crystal's bands, which is crude at 10²¹ per cm³. Phonon drag and polarons are left out, and whether the crystal can be so doped or so heated isn't calculated.", "The remaining notes are on the crystal's structure and ground state.", "The gap in r²SCAN+rVV10 is typically 20 to 30% too narrow, by our tests.", "With spin–orbit coupling a gap in r²SCAN+rVV10 is usually too narrow, so it needn't be nearer the real one than the gap without."], "caution": "Some of these results are doubtful; see the notes after them.", "structure": {"cell": {"a": 7.217, "b": 13.979, "c": 6.883}, "sites": [["K", "8j", 0.1841, 0.359, 0], ["Zn", "4a", 0, 0, 0.25], ["Te", "8j", 0.1959, 0.1076, 0]], "relaxed_in": "r²SCAN+rVV10", "starting_structure": "a calculated one from the Materials Project"}, "values": {"net_doping_per_cm3": [1e+18, 1e+19, 1e+20, 1e+21], "seebeck_coefficient_microvolt_per_K": {"300 K": [-498, -301, -122, -42], "600 K": [-586, -388, -199, -78], "900 K": [-644, -447, -254, -101]}, "seebeck_coefficient_with_scattering_by_density_of_states_microvolt_per_K": {"300 K": [-458, -262, -89, 4], "600 K": [-536, -338, -149, -9], "900 K": [-582, -384, -191, -33]}, "seebeck_coefficient_by_axis_microvolt_per_K": {"a": {"300 K": [-495, -298, -119, -25], "600 K": [-577, -380, -189, -49], "900 K": [-627, -429, -235, -71]}, "b": {"300 K": [-490, -293, -114, -22], "600 K": [-570, -373, -183, -44], "900 K": [-619, -421, -227, -65]}, "c": {"300 K": [-537, -340, -152, -73], "600 K": [-640, -442, -252, -124], "900 K": [-712, -514, -320, -146]}}, "conductivity_over_relaxation_time_1e18_per_ohm_m_s": {"300 K": [0.033, 0.33, 3.2, 25], "600 K": [0.031, 0.31, 3.0, 24], "900 K": [0.028, 0.28, 2.8, 22]}, "conductivity_over_relaxation_time_by_axis_1e18_per_ohm_m_s": {"a": {"300 K": [0.035, 0.35, 3.3, 22], "600 K": [0.032, 0.31, 3.0, 20], "900 K": [0.027, 0.27, 2.6, 17]}, "b": {"300 K": [0.051, 0.51, 4.7, 26], "600 K": [0.044, 0.44, 4.1, 24], "900 K": [0.037, 0.37, 3.5, 21]}, "c": {"300 K": [0.013, 0.13, 1.6, 28], "600 K": [0.017, 0.17, 1.9, 29], "900 K": [0.021, 0.21, 2.2, 29]}}, "fermi_level_above_the_conduction_band_bottom_eV": {"300 K": [-0.09, -0.03, 0.06, 0.31], "600 K": [-0.23, -0.11, 0.03, 0.29], "900 K": [-0.39, -0.21, -0.02, 0.26]}, "conductivity_mass_in_electron_masses": {"300 K": [0.85, 0.86, 0.88, 1.1], "600 K": [0.91, 0.91, 0.94, 1.2], "900 K": [0.99, 0.99, 1.0, 1.3]}, "seebeck_mass_in_electron_masses": {"300 K": [1.0, 1.0, 0.99, 1.4], "600 K": [1.0, 1.0, 1.0, 1.3], "900 K": [1.1, 1.1, 1.1, 1.2]}, "highest_power_factor_over_relaxation_time_1e10_W_per_m_K2_s": {"300 K": 4.8, "600 K": 15, "900 K": 25}, "doping_at_that_power_factor_per_cm3": {"300 K": 7e+19, "600 K": 1e+21, "900 K": 6e+20}, "seebeck_coefficient_at_that_power_factor_microvolt_per_K": {"300 K": -145, "600 K": -78, "900 K": -133}, "with_a_coefficient_of_at_least_100_microvolt_per_K": {"highest_power_factor_over_relaxation_time_1e10_W_per_m_K2_s": {"600 K": 14}, "doping_at_that_power_factor_per_cm3": {"600 K": 5e+20}, "seebeck_coefficient_at_that_power_factor_microvolt_per_K": {"600 K": -101}}, "gap_of_these_bands_eV": 2.14}, "ground_state": {"method": "r²SCAN+rVV10", "program": "dft", "energy_above_hull_meV_per_atom": 0, "magnetic_order": "none"}, "notes_on_the_results": {"notes": ["The bands have a gap of 2.14 eV, against a gap of 2.37 eV without spin–orbit coupling.", "Within 0.3 eV of their bottom, the conduction bands have minima at the zone-boundary point k = (0, 1, 0) (one valley). Here k is in the reciprocal axes of the conventional cell. Valleys with a barrier of under 15 meV between them count as one.", "The highest power factor is sought among the dopings of 10¹⁷ to 10²¹ per cm³ that give the coefficient the carriers' own sign, and leave the Fermi level within 0.5 eV of the gap. At 600 K it is still rising at one of those limits. At 600 K its coefficient is under 100 μV/K in size, so the carriers' own conduction of heat would leave a poor thermoelectric."]}, "run_times": {"this_property": ["r²SCAN single point, 2 runs (10 atoms): 7 s (32 k-points) and 10 s (135 k-points) on 4 vCPUs (AMD EPYC).", "r²SCAN single point with band energies, 2 runs (10 atoms, 32 k-points): 11 s (bands at 16 k-points) and 20 s (bands at 61 k-points) on 4 vCPUs (AMD EPYC).", "r²SCAN+SOC single point with band energies, 3 runs (10 atoms, 32 k-points): from 4 s (bands at 4 k-points) to 36 s (bands at 111 k-points) on 16 vCPUs, summing to 57 s.", "BoltzTraP2, band interpolation and Boltzmann transport (10 atoms, 8 bands, 105 irreducible k-points): 3 s on 4 vCPUs (AMD EPYC).", "BoltzTraP2, band interpolation and search for valleys (10 atoms, 8 bands, 105 irreducible k-points): 2 s on 4 vCPUs (AMD EPYC).", "Together these used 19 vCPU-minutes."]}}